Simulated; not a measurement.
{"formula": "La3AsO6", "space_group": "Cmc2_1", "property": "Bader charges", "method": {"name": "r²SCAN, with Bader's analysis of the density", "program": "our DFT code", "known_error": "In our tests on over 100 crystals, our DFT code's and VASP's mean charges of an element differed by 0.01 e in the median, and by about 0.3 e at most, in perchlorates, where our DFT code's match a calculation with all the electrons."}, "notes": ["Sites are numbered by element in the order of the structure's list, and are given only where an element's atoms differ by 0.05 e or more.", "A Bader charge is not an oxidation state: in a salt it's usually smaller, and in an alloy it also counts how the atoms share the space.", "Our own script averages the atoms' charges, and gives any maximum of the density on a bond between two like atoms of a non-metal or metalloid to those atoms.", "The remaining notes are on the crystal's structure and ground state.", "The gap in r²SCAN is typically 20 to 30% too narrow, by our tests."], "structure": {"cell": {"a": 9.345, "b": 11.714, "c": 6.206}, "sites": [["La", "4a", 0, 0.0998, 0], ["La", "8b", 0.197, 0.3913, 0.0396], ["As", "4a", 0, 0.3267, 0.5965], ["O", "4a", 0, 0.2814, 0.1247], ["O", "4a", 0, 0.4549, 0.7615], ["O", "8b", 0.1455, 0.2498, 0.7169], ["O", "8b", 0.1626, 0.0107, 0.2707]], "relaxed_in": "r²SCAN", "starting_structure": "a calculated one from the Alexandria database"}, "values": {"mean_charges_e": {"La": 2.14, "As": 1.68, "O": -1.35}, "charges_of_unlike_sites_e": {"O1": -1.34, "O2": -1.33, "O3": -1.33, "O4": -1.39}, "mean_basin_volumes_Å3": {"La": 19.5, "As": 17.2, "O": 15.7}}, "ground_state": {"method": "r²SCAN", "program": "our DFT code", "energy_above_hull_meV_per_atom": 43, "magnetic_order": "none"}, "run_times": {"this_property": ["Our DFT code, r²SCAN single point with Bader charges (20 atoms, 120 k-points): 50 s on 4 vCPUs (AMD EPYC)."]}}